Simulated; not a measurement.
{"formula": "Ni5Sb2", "space_group": "C2/m", "property": "Mössbauer parameters", "of": {"nucleus": "121Sb"}, "method": {"name": "r²SCAN", "program": "dft", "known_error": "In our tests its isomer shifts missed 16 measured ones by 0.5 mm/s on average, and its quadrupole couplings missed 83 measured ones of various elements, three of them Sb's, by 10% in the median."}, "notes": ["The parameters are for atoms at rest. Velocities are for the γ ray of 37.13 keV. The coupling is eQVzz, for the ground level's tabulated quadrupole moment Q of −543 mb (Stone, IAEA, INDC(NDS)-0833, 2021). A site's number counts its element's sites in the structure's order.", "The isomer shift is against InSb, from the density at the nucleus by a straight line that is fitted to the measured shifts of 16 sites. In our tests that line put InSb itself at +0.47 mm/s, and not at zero. How well it ranks similar crystals hasn't been tested.", "Spin–orbit coupling is left out, which can move the gradients at and beside Sb. In our tests it moved some heavy elements' by next to nothing, and Bi's in Bi₂Se₃ by over half.", "The remaining notes are on the crystal's structure and ground state.", "A measured crystal that otherwise matches it is reported with a distortion to a lower symmetry, which the calculated one lacks."], "caution": "The crystal's structure or ground state is in some doubt; see the notes after the results.", "structure": {"cell": {"a": 12.844, "b": 5.397, "c": 6.078, "beta": 117.94}, "sites": [["Ni", "4g", 0, 0.249, 0], ["Ni", "4i", 0.1036, 0, 0.4039], ["Ni", "4i", 0.3735, 0, 0.1519], ["Ni", "8j", 0.23, 0.2492, 0.2566], ["Sb", "4i", 0.1261, 0, 0.8487], ["Sb", "4i", 0.3955, 0, 0.599]], "relaxed_in": "r²SCAN", "starting_structure": "a measured one from the Crystallography Open Database"}, "values": {"sites": {"Sb1": {"isomer_shift_mm_per_s": 2.89, "quadrupole_coupling_mm_per_s": 1.98, "Vzz_1e21_V_per_m2": -4.51, "asymmetry": 0.62, "Vzz_axis": "at 51° to its shortest bond (to Ni)"}, "Sb2": {"isomer_shift_mm_per_s": 2.72, "quadrupole_coupling_mm_per_s": 2.99, "Vzz_1e21_V_per_m2": -6.81, "asymmetry": 0.35, "Vzz_axis": "at 32° to its shortest bond (to Ni)"}}, "mean_isomer_shift_mm_per_s": 2.8}, "ground_state": {"method": "r²SCAN", "program": "dft", "energy_above_hull_meV_per_atom": 21, "magnetic_order": "none"}, "notes_on_the_results": {"notes": ["By Löwdin's projections, Sb1's valence shell holds 1.61 s and 3.70 p electrons, of which the p orbital along the axis of Vzz holds 1.25 electrons, and the two across it 1.22 each on average; Sb2's valence shell holds 1.60 s and 3.68 p electrons, of which the p orbital along the axis of Vzz holds 1.27 electrons, and the two across it 1.21 each on average. These counts move charge from anions to cations, so they compare only between sites with like neighbours, and to about 0.03 electron. In our tests an imbalance of under 0.2 electron followed the gradient poorly. In a few test crystals an s electron was worth about −19 mm/s of shift, and a p electron +1.", "The remaining notes are on the crystal's structure and ground state.", "The crystal's relaxation began in space group C2 with 14 atoms in the primitive cell, and ended within 0.03 Å of the higher symmetry of space group C2/m.", "Learned potentials relaxed some other structures of this formula and put them higher, and DFT didn't calculate them, so one may still be lower."]}, "run_times": {"this_property": ["r²SCAN single point with electric field gradients, 2 runs (14 atoms): 30 s (560 k-points) and 51 s (1,024 k-points) on 16 vCPUs (AMD EPYC).", "r²SCAN single point (14 atoms, 560 k-points): 39 s on 16 vCPUs (AMD EPYC).", "Together these used 32 vCPU-minutes."]}}